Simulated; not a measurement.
{"formula": "C14H16N2NiO6", "space_group": "P2_1/c", "property": "electric field gradients and quadrupole couplings", "method": {"name": "r²SCAN+rVV10", "program": "our DFT code", "known_error": "In our tests on 74 crystals, none a known magnet or with a U, 83 quadrupole couplings lay typically 10% from the measured ones, but small ones can be far off, and in four salts with nearly degenerate d orbitals Fe's Mössbauer splittings were mostly 1.6 to 3 times too large."}, "notes": ["The gradients are for atoms at rest. Vzz is the tensor's principal value of largest size. A coupling is the size of eQVzz/h, for the isotope's tabulated quadrupole moment Q (Stone, IAEA, INDC(NDS)-0833, 2021). A site's number counts its element's sites in the structure's order.", "The gradient at Ni is less sure than the known error says. In our repeats of gradients over 0.3 × 10²¹ V/m² that passed our other checks, our DFT code's and VASP's sizes differed by over a quarter at 17 of 48 sites of Ni and 12 of 44 of Ir, against 4% of all others.", "The gradients are those of the magnetic state, whose order, uneven filling of the orbitals or slight distortion can give a site a gradient or an asymmetry that the structure's symmetry forbids. Where it makes a site's atoms differ, the largest is given. An NQR line leaves out the hyperfine field of that order, which would split it.", "Our tests had no ²H, and no ¹⁴N in a molecule. Where water or a CH₃, NH₃ or NH₄ group turns, a measured coupling is an average, and can be far smaller.", "The remaining notes are on the crystal's structure and ground state.", "Without a U, the gap in r²SCAN+rVV10 of a compound with moments on an open d shell can be several times too narrow.", "r²SCAN+rVV10 can choose the wrong magnetic order, or give one to a crystal that really has none."], "caution": "Some of these results are doubtful; see the notes after them.", "structure": {"cell": {"a": 8.159, "b": 6.999, "c": 12.786, "beta": 115.64}, "sites": [["N", "4e", 0.2784, -0.0028, 0.0755], ["H", "4e", 0.0441, 0.1133, 0.2111], ["H", "4e", 0.0536, 0.7072, 0.8656], ["H", "4e", 0.1986, 0.04, 0.792], ["H", "4e", 0.2281, 0.1179, 0.6028], ["H", "4e", 0.2734, 0.7115, 0.1079], ["H", "4e", 0.3854, 0.0518, 0.5473], ["H", "4e", 0.3536, 0.7291, 0.8645], ["H", "4e", 0.3889, 0.1707, 0.3076], ["Ni", "2a", 0, 0, 0], ["C", "4e", 0.1285, 0.1561, 0.422], ["C", "4e", 0.2859, 0.1589, 0.5429], ["C", "4e", 0.3456, 0.0307, 0.8299], ["C", "4e", 0.3623, 0.6701, 0.6143], ["C", "4e", 0.3792, 0.1527, 0.0825], ["C", "4e", 0.4317, 0.6427, 0.3702], ["C", "4e", 0.451, 0.1911, 0.8381], ["O", "4e", 0.0041, 0.2213, 0.8967], ["O", "4e", 0.0155, 0.1775, 0.1365], ["O", "4e", 0.1293, 0.0274, 0.3531]], "relaxed_in": "r²SCAN+rVV10", "starting_structure": "a measured one from the Crystallography Open Database"}, "values": {"sites": {"N": {"Vzz_1e21_V_per_m2": -6.78, "asymmetry": 0.08, "Vzz_axis": "at 59° to its shortest bond (to C)", "isotope": "14N", "quadrupole_coupling_size_MHz": 3.35, "highest_NQR_line_MHz": 2.58}, "H1": {"Vzz_1e21_V_per_m2": 3.18, "asymmetry": 0.13, "isotope": "2H", "quadrupole_coupling_size_MHz": 0.22, "highest_NQR_line_MHz": 0.172}, "H2": {"Vzz_1e21_V_per_m2": 3.52, "asymmetry": 0.13, "isotope": "2H", "quadrupole_coupling_size_MHz": 0.244, "highest_NQR_line_MHz": 0.191}, "H3": {"Vzz_1e21_V_per_m2": 2.78, "asymmetry": 0.04, "isotope": "2H", "quadrupole_coupling_size_MHz": 0.192, "highest_NQR_line_MHz": 0.146}, "H4": {"Vzz_1e21_V_per_m2": 2.66, "asymmetry": 0.02, "isotope": "2H", "quadrupole_coupling_size_MHz": 0.184, "highest_NQR_line_MHz": 0.139}, "H5": {"Vzz_1e21_V_per_m2": 2.83, "asymmetry": 0.08, "isotope": "2H", "quadrupole_coupling_size_MHz": 0.196, "highest_NQR_line_MHz": 0.151}, "H6": {"Vzz_1e21_V_per_m2": 2.78, "asymmetry": 0.04, "isotope": "2H", "quadrupole_coupling_size_MHz": 0.192, "highest_NQR_line_MHz": 0.146}, "H7": {"Vzz_1e21_V_per_m2": 2.75, "asymmetry": 0.07, "isotope": "2H", "quadrupole_coupling_size_MHz": 0.19, "highest_NQR_line_MHz": 0.146}, "H8": {"Vzz_1e21_V_per_m2": 2.85, "asymmetry": 0.06, "isotope": "2H", "quadrupole_coupling_size_MHz": 0.197, "highest_NQR_line_MHz": 0.151}, "Ni": {"Vzz_1e21_V_per_m2": -6.13, "asymmetry": 0.9, "isotope": "61Ni", "quadrupole_coupling_size_MHz": 24.0, "highest_NQR_line_MHz": 13.5}, "C1": {"Vzz_1e21_V_per_m2": 3.82, "asymmetry": 0.22}, "C2": {"Vzz_1e21_V_per_m2": -0.78, "asymmetry": 0.66}, "C3": {"Vzz_1e21_V_per_m2": 4.0, "asymmetry": 0.02}, "C4": {"Vzz_1e21_V_per_m2": 3.05, "asymmetry": 0.85}, "C5": {"Vzz_1e21_V_per_m2": 2.66, "asymmetry": 0.72}, "C6": {"Vzz_1e21_V_per_m2": 2.84, "asymmetry": 0.17}, "C7": {"Vzz_1e21_V_per_m2": 2.87, "asymmetry": 0.07}, "O1": {"Vzz_1e21_V_per_m2": -11.2, "asymmetry": 0.73, "isotope": "17O", "quadrupole_coupling_size_MHz": 6.94, "highest_NQR_line_MHz": 1.92}, "O2": {"Vzz_1e21_V_per_m2": -14.4, "asymmetry": 0.62, "isotope": "17O", "quadrupole_coupling_size_MHz": 8.94, "highest_NQR_line_MHz": 2.52}, "O3": {"Vzz_1e21_V_per_m2": -13.4, "asymmetry": 0.5, "isotope": "17O", "quadrupole_coupling_size_MHz": 8.3, "highest_NQR_line_MHz": 2.38}}}, "ground_state": {"method": "r²SCAN+rVV10", "program": "our DFT code", "energy_above_hull_meV_per_atom": 137, "magnetic_order": "ferromagnetic", "kind_of_order_is_decided_in_this_method": false}, "notes_on_the_results": {"notes": ["Among the atoms of N, Vzz lies along 2 different directions.", "By Löwdin's projections, N's p orbital along the axis of Vzz holds 1.56 electrons, and the two across it 1.20 each on average. These counts move charge from anions to cations, so they compare only between sites with like neighbours, and to about 0.03 electron. In our tests such counts followed large changes of a gradient, but not always those of about 10%.", "Where the asymmetry is near 1, Vzz's sign and axis say little.", "The remaining notes are on the crystal's structure and ground state.", "Its volume ends 6% smaller than in the measured structure from which it began. The calculation leaves out thermal and zero-point expansion.", "The magnetic order is undecided, since the lowest states are too close to rank with confidence."]}, "run_times": {"this_property": ["Our DFT code, r²SCAN+rVV10 single point with electric field gradients (78 atoms, 60 k-points, spin-polarised): 58 s on 16 vCPUs (AMD EPYC).", "Our DFT code, r²SCAN+rVV10 single point (78 atoms, 60 k-points, spin-polarised): 74 s on 16 vCPUs (AMD EPYC).", "Together these used 35 vCPU-minutes."]}}